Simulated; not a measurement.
{"formula": "Rb2Ce2US6", "space_group": "C2/m", "property": "relaxed structure and formation energy", "method": {"name": "r²SCAN+rVV10", "program": "dft", "known_error": "On compounds of Pa to Cm in our tests, with or without rVV10, it missed over 50 measured formation enthalpies by 0.07 to 0.08 eV per atom and 147 volumes by 2.2% on average. Its competing phases and elements may have used any of our builds. Put on one zero, their energies agreed within 0.13 meV per atom in nine of ten, but about one magnetic run in fifty ended in another state."}, "notes": ["A learned potential took the relaxation's first steps, and DFT finished it. No distortion of lower symmetry was looked for, except any that an order of spins or orbitals brings, so the crystal may be unstable against one.", "The values with spin–orbit coupling rest on a further run, with no atom moved and the spins started along c. All the others leave it out. With Pa to Cm we haven't tested the coupling's effect on the formation energy against measurement, and it can differ much between functionals and between programs.", "The hull is built from a list of measured and predicted phases of these elements, in the same method. Most of those were relaxed by a learned potential and then loosely by DFT, which in a few left the potential's cell as it was.", "In our tests the cohesive energies of Th to Cm missed by up to 1 eV per atom.", "A label such as S1 counts that element's sites, in the structure's order.", "The formation energy is relative to bcc Rb, fcc Ce, α-U and orthorhombic S₈.", "Our list of phases has no other structure of this formula, so none was compared.", "r²SCAN leaves the 4f electron of trivalent Ce at the Fermi level, which can make an insulator a metal. A partly filled 4f shell has several states in r²SCAN, and a calculation can end in one that is up to 0.1 eV per atom above the lowest.", "A partly filled 5f shell has several states in r²SCAN, and a calculation can end in one that is up to 0.1 eV per atom above the lowest, with another gap and another ranking of the magnetic orders.", "The moments on uranium are the spins alone, without the orbital moment, which opposes the spin and is usually as large or larger. The real moments on uranium, and their order, may be quite different, or they may vanish.", "Uranium has no stable isotope, so this crystal is radioactive.", "Its gap is called direct or indirect in the zone of the magnetic cell, which is twice as large as the crystal's primitive cell and folds its bands. r²SCAN puts the filled 5f levels of uranium too high and the empty ones too low, so the real gap may be much wider than r²SCAN's.", "r²SCAN+rVV10 can choose the wrong magnetic order, or give one to a crystal that really has none.", "The moment on Ce is the spin alone, without the orbital moment, which opposes the spin and is usually larger."], "caution": "Some of these results are doubtful; see the notes after them.", "structure": {"cell": {"a": 7.237, "b": 12.479, "c": 8.059, "beta": 107.66}, "sites": [["Rb", "4g", 0, 0.1701, 0], ["Ce", "4h", 0, 0.3341, 0.5], ["U", "2c", 0, 0, 0.5], ["S", "4i", 0.2511, 0, 0.3091], ["S", "8j", 0.2231, 0.1615, 0.6907]], "relaxed_in": "r²SCAN+rVV10", "before_relaxation": {"source": "a calculated one from the Alexandria database", "space_group": "C2/m", "cell": {"a": 7.19, "b": 12.377, "c": 8.194, "beta": 107.13}, "sites": [["Rb", "4g", 0, 0.1691, 0], ["Ce", "4h", 0, 0.3344, 0.5], ["U", "2c", 0, 0, 0.5], ["S", "4i", 0.2564, 0, 0.3129], ["S", "8j", 0.2231, 0.1628, 0.6865]]}}, "values": {"formation_energy_eV_per_atom": -2.017, "energy_above_hull_meV_per_atom": 34, "cohesive_energy_eV_per_atom": 5.18, "band_gap_eV": 0.27, "gap_is_direct": true, "least_direct_gap_eV": 0.27, "density_g_per_cm3": 4.22, "volume_Å3_per_atom": 31.52, "magnetic_order": "antiferromagnetic", "kind_of_order_is_decided_in_this_method": true, "net_moment_μB_per_formula_unit": 0.0, "formation_energy_with_spin_orbit_eV_per_atom": -2.017, "band_gap_with_spin_orbit_eV": 0.33, "dimensions_of_bonding": 3, "is_polar": false, "nearest_neighbours_Å": {"U–S": 2.71, "Ce–S": 2.85, "Rb–S": 3.36}, "neighbours": {"Rb": "6 S (4 at 3.36 and 2 at 3.41 Å) [RbS₆ octahedron, angles 73 to 105°]", "Ce": "6 S (2 at 2.85 and 4 at 2.87 Å) [CeS₆ octahedron, angles 81 to 97°]", "U": "6 S (2 at 2.71 and 4 at 2.74 Å) [US₆ octahedron, angles 85 to 95°]", "S1": "1 U at 2.71 Å, 2 Ce at 2.87 Å and 2 Rb at 3.36 Å", "S2": "1 U at 2.74 Å, 2 Ce at 2.85 and 2.87 Å and 2 Rb at 3.36 and 3.41 Å"}, "lowest_mixture_of_other_formulas": [{"formula": "RbCeS2", "space_group": "R-3m", "share_of_atoms": 0.364, "formation_energy_eV_per_atom": -2.128, "structure_is_from": "the Materials Project"}, {"formula": "Ce2US5", "space_group": "Pnma", "share_of_atoms": 0.364, "formation_energy_eV_per_atom": -2.235, "structure_is_from": "the Materials Project"}, {"formula": "Rb2US3", "space_group": "C2/m", "share_of_atoms": 0.273, "formation_energy_eV_per_atom": -1.705, "structure_is_by_analogy": true}], "energy_above_that_mixture_meV_per_atom": 34}, "notes_on_the_results": {"notes": ["Through its 6 S, Ce shares edges with 3 Ce and 3 U. Through its 6 S, U shares edges with 6 Ce. That count leaves out Rb.", "In its magnetic order, a distortion strains the crystal by up to 0.3%, which is averaged out in the structure that is given.", "Spin–orbit coupling changes the gap by at most a third, and on average narrows the direct gaps by under a third of the least one, so the bands are taken not to be inverted by it."]}, "run_times": {"relaxation_and_ground_state": ["The learned potential PET-OMat, first guess at the structure, which DFT may not use (11 atoms): 6 s on 4 vCPUs (AMD EPYC).", "r²SCAN+rVV10 single point (11 atoms, 30 k-points, spin-polarised): 4.5 min on 4 vCPUs (AMD EPYC).", "r²SCAN+rVV10 single point, 13 runs (spin-polarised): from 69 s to 7.8 min (both of those: 22 atoms, 32 k-points, light settings) on 16 vCPUs (Intel Xeon), summing to 47 min.", "r²SCAN+rVV10 single point, 2 runs (22 atoms, spin-polarised): 4.8 min (75 k-points) and 8.0 min (72 k-points) on 32 vCPUs (AMD EPYC).", "r²SCAN+rVV10 relaxation, with its SCF unconverged, 2 runs (spin-polarised): 2.0 min (11 atoms, 63 k-points) and 2.8 min (22 atoms, 32 k-points) on 16 vCPUs (Intel Xeon).", "r²SCAN+rVV10 relaxation, 3 runs (11 atoms, spin-polarised): from 4.5 min (144 k-points, 5 steps) to 10 min (63 k-points, 7 steps) on 16 vCPUs (Intel Xeon), summing to 19 min.", "r²SCAN+rVV10 relaxation (22 atoms, 32 k-points, spin-polarised, 4 steps): 5.7 min on 32 vCPUs (AMD EPYC).", "r²SCAN+rVV10 single point (11 atoms, 63 k-points, light settings): 8 s on 4 vCPUs (AMD EPYC).", "r²SCAN+rVV10 single point, 3 runs (22 atoms, spin-polarised): from 23 s (32 k-points, light settings) to 73 s (72 k-points) on 16 vCPUs (Intel Xeon), summing to 2.3 min.", "r²SCAN+rVV10 single point, with its SCF unconverged (22 atoms, 32 k-points, spin-polarised, light settings): 3.0 min on 16 vCPUs (Intel Xeon).", "r²SCAN+rVV10 single point with band energies, 3 runs (22 atoms, spin-polarised): from 70 s (18 k-points, bands at 13 k-points) to 2.6 min (72 k-points, bands at 128 k-points) on 16 vCPUs (Intel Xeon), summing to 5.3 min.", "r²SCAN+rVV10+SOC single point with band energies, 2 runs (22 atoms, 18 k-points): 2.9 min (bands at 13 k-points) and 3.0 min (with a search for the band edges over many further k-points) on 16 vCPUs (Intel Xeon).", "Together these used 33 vCPU-hours."]}}